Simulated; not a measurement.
{"subject": "Segregation of In to the coincidence interface of Cu(111) with Ti(0001)", "series": ["Guests at the coincidence interface of Cu(111) with Ti(0001), in which the guest changes", "In at the interfaces of Cu (fcc), in which the other material or the faces that meet changes"], "method": "Plane-wave PAW r²SCAN, at a cutoff of 450 eV, with no spin–orbit coupling, zero-point energy or entropy. The periodic cell has 120 sites and one guest for every 0.66 nm² of the interface, 8.8 Å from its images. Its size is fixed, and its second interface, whose atoms are held, is 14.7 Å away across the Cu. The learned potential PET-MAD proposed forms at the interface from 19 starts. r²SCAN relaxed 5 of those forms, mostly the likeliest to be lowest. The perfect crystal, in a cell of 108 sites, was searched likewise. The starts had the guest both on sites and in holes, and an atom that it replaces goes to the perfect crystal. A guest beside a vacancy wasn't tried, and a large one may lie lower there. Nor was it tried on the sites of the Ti or inside that, where it may lie lower. Relaxations ran to 0.015 eV/Å, looser than the program's default, on 6 k-points with a Gaussian smearing of 0.25 eV. Each energy is a single point on 35 k-points, at a smearing of 0.15 eV, with a search for lower electronic states, extrapolated to no smearing. In those the program solves a few k-points and interpolates to the rest, which isn't its default, and the search's trials take a coarser mesh. The other cells' meshes are about as dense. The other methods are such single points on r²SCAN's lowest structures, scaled to their own volume of Cu: PBEsol (360 eV, lengths × 0.9964) and RPBE (360 eV, lengths × 1.0269). Neighbours are an element's atoms up to 1.25 times as far as its nearest. A Bader charge is left out where the program warned that the basins are ill-defined. A segregation energy is a form's energy less that of the guest's lowest form in the perfect crystal, so a negative one means that the interface binds it. Whether the guest would dissolve or precipitate isn't tested.", "known_errors": "In our tests on 6 cases at interfaces, twice the area moved the lowest segregation energy by 0.04 eV on average (8% of the mean size, and at most 0.11 eV), and the change in the work of separation by 0.07 eV on average (8% of the mean size, and at most 0.18 eV). Harder searches on other potentials found a form over 0.05 eV lower, in the bulk or at the interface, in none of 20 random cases, and on the faces in 4 of 20. None of those tests had a compound wire or SiO2. ", "lab_check": "Too few measurements could be compared to pass or fail our segregation energies at interfaces. Against the only one, a loosely measured enthalpy at Al's interface with Al₂O₃, r²SCAN bound the guest too weakly, by 57% of the measured size.", "clean_interface": {"method": "r²SCAN", "surface_cells_of_wire_and_partner": [4, 3], "angle_between_their_shortest_lattice_vectors_deg": 30.0, "wire_strain_percent": 0, "partner_principal_strains_percent": [-0.6, -0.6], "wire_thickness_A": 14.7, "partner_thickness_A": 9.2, "wire_atoms_in_a_full_layer": 12, "wire_atoms_added_at_the_interface": 0, "wires_outer_layers": [{"atoms": 12, "spacing_from_the_partners_first_layer_A": 2.27}], "pairs_across_the_interface": {"Cu-Ti": {"shortest_A": 2.49, "within_3.5_A": {"pairs_per_nm2": 54.2, "mean_A": 2.88}}}, "work_of_separation_J_m2": 3.37, "work_of_parting_one_layer_within_the_wire_J_m2": 2.93, "found_by": "learned potentials' searches over translations and the number of the wire's atoms, with the lowest forms relaxed in r²SCAN. The orientation and termination were chosen, and the interface was kept sharp."}, "in_the_perfect_crystal": [{"form": "in place of Cu", "r²SCAN": {"site_without_the_guest": {"neighbours": "12 Cu at a mean 2.53 Å", "Voronoi_volume_A3": 11.4}, "guest_to_neighbours_A": {"Cu": [2.61, 2.62, 2.62, 2.62, 2.62, 2.62, 2.62, 2.62, 2.62, 2.62, 2.62, 2.62]}, "guest_Voronoi_volume_A3": 12.6, "largest_move_of_the_host_A": 0.09, "guest_Bader_charge_e": 0.42, "guest_Hirshfeld_moment_muB": 0.0}, "PBEsol": {"guest_Hirshfeld_moment_muB": 0.0}, "RPBE": {"guest_Hirshfeld_moment_muB": 0.0}}], "at_the_interface": [{"form": "in place of Cu, 1.1 Å from the plane (the roomiest site)", "such_places_per_nm2": 13.55, "r²SCAN": {"site_without_the_guest": {"neighbours": "9 Cu at a mean 2.54 Å and 1 Ti at a mean 2.49 Å", "Voronoi_volume_A3": 12.5}, "guest_to_neighbours_A": {"Cu": [2.53, 2.62, 2.62, 2.62, 2.64, 2.65, 2.66, 2.66, 2.71], "Ti": [2.72, 3.05, 3.07]}, "guest_Voronoi_volume_A3": 14.0, "largest_move_of_the_host_A": 0.25, "guest_Hirshfeld_moment_muB": 0.0, "segregation_energy_eV": -0.11}, "PBEsol": {"guest_Hirshfeld_moment_muB": 0.0}, "RPBE": {"guest_Hirshfeld_moment_muB": 0.0}}, {"form": "in place of Cu, 1.1 Å from the plane", "such_places_per_nm2": 4.52, "r²SCAN": {"site_without_the_guest": {"neighbours": "9 Cu at a mean 2.55 Å and 3 Ti at a mean 2.75 Å", "Voronoi_volume_A3": 12.3}, "guest_to_neighbours_A": {"Cu": [2.53, 2.53, 2.53, 2.66, 2.66, 2.66, 2.69, 2.69, 2.69], "Ti": [2.87, 2.88, 2.88]}, "guest_Voronoi_volume_A3": 13.6, "largest_move_of_the_host_A": 0.13, "guest_Hirshfeld_moment_muB": 0.0, "segregation_energy_eV": -0.08}}, {"form": "in place of Cu, 3.2 Å from the plane (the tightest site)", "such_places_per_nm2": 13.55, "r²SCAN": {"site_without_the_guest": {"neighbours": "12 Cu at a mean 2.54 Å", "Voronoi_volume_A3": 11.5}, "guest_to_neighbours_A": {"Cu": [2.59, 2.6, 2.6, 2.61, 2.61, 2.61, 2.62, 2.63, 2.65, 2.66, 2.67, 2.68]}, "guest_Voronoi_volume_A3": 12.8, "largest_move_of_the_host_A": 0.17, "guest_Bader_charge_e": 0.4, "guest_Hirshfeld_moment_muB": 0.0, "segregation_energy_eV": -0.06}}, {"form": "in place of Cu, 3.2 Å from the plane", "such_places_per_nm2": 4.52, "r²SCAN": {"site_without_the_guest": {"neighbours": "12 Cu at a mean 2.53 Å", "Voronoi_volume_A3": 11.5}, "guest_to_neighbours_A": {"Cu": [2.58, 2.58, 2.59, 2.62, 2.62, 2.62, 2.64, 2.64, 2.64, 2.65, 2.65, 2.65]}, "guest_Voronoi_volume_A3": 12.7, "largest_move_of_the_host_A": 0.15, "guest_Bader_charge_e": 0.39, "guest_Hirshfeld_moment_muB": 0.0, "segregation_energy_eV": -0.03}}, {"form": "near a site of Cu, whose atom it has pushed into a hole, 1.1 Å from the plane", "such_places_per_nm2": 13.55, "r²SCAN": {"site_without_the_guest": {"neighbours": "9 Cu at a mean 2.54 Å and 1 Ti at a mean 2.49 Å", "Voronoi_volume_A3": 12.5}, "guest_off_that_site_A": 0.89, "guest_to_neighbours_A": {"Cu": [2.45, 2.47, 2.48, 2.5, 2.53, 2.61, 2.65, 2.77, 2.97], "Ti": [2.81, 2.9, 3.32, 3.37]}, "guest_Voronoi_volume_A3": 13.4, "largest_move_of_the_host_but_for_the_pushed_atom_A": 0.98, "guest_Hirshfeld_moment_muB": 0.0, "segregation_energy_eV": 1.45}}], "lowest_form": {"segregation_energy_eV": {"r²SCAN": -0.11, "PBEsol": -0.14, "RPBE": -0.14}, "agreement": "The methods agree on the sign. In r²SCAN, PBEsol and RPBE the interface binds the guest. They span 0.03 eV, or 21% of the largest."}, "cohesion": {"method": "The cell is parted between its two materials by 13 Å of vacuum, with a dipole correction, and relaxed. The change in the work of separation is the guest's energy on the faces less that in its lowest form at the interface (Rice and Wang's measure), so a positive one strengthens it and a negative one embrittles it. This is ideal brittle parting, with no plasticity, and it matters only as far as the guest gathers there. r²SCAN relaxed 6 of the potential's forms on the faces. The two materials stay joined at the cell's second interface.", "lab_check": "This sort missed its lab check, of the sign of a guest's effect on adhesion. With the guest in the lowest form that counted on either face, r²SCAN (in some cases r²SCAN+rVV10) had the right sign in 12 of 13 cases where it lowers a measured adhesion, and in 6 of 11 where it raises one (3 of 11 before we found values on oxides' faces unsound, and stopped counting them). With the guest kept on the wire's face those were 9 of 13 and 9 of 11. Most of the measurements are loose, and a bare face can be far more reactive than a real one.", "doubts": ["Some of these results are doubtful; see the notes after them."], "with_the_guest_on_the_face_of_the_wire": {"form": "in place of Cu, 0.7 Å beyond the outermost plane of the face of Cu", "r²SCAN": {"site_without_the_guest": {"neighbours": "9 Cu at a mean 2.52 Å"}, "guest_off_that_site_A": 0.68, "guest_to_neighbours_A": {"Cu": [2.65, 2.65, 2.65, 2.65, 2.65, 2.65, 3.06, 3.06, 3.06]}, "largest_move_of_the_host_A": 0.06, "guest_Bader_charge_e": 0.33, "guest_Hirshfeld_moment_muB": 0.0, "change_in_work_function_eV": -0.12, "segregation_energy_eV": -1.23}, "PBEsol": {"guest_Hirshfeld_moment_muB": 0.0}, "RPBE": {"guest_Hirshfeld_moment_muB": 0.0}, "change_in_work_of_separation_eV_per_guest": {"r²SCAN": -1.13, "PBEsol": -1.06, "RPBE": -0.88}, "at_this_coverage": {"r²SCAN": {"J_m2": -0.27, "percent_of_the_clean_work": -8.1}}, "agreement": "The methods agree on the sign. In r²SCAN, PBEsol and RPBE it lowers the work of separation of the interface. They span 0.25 eV, or 22% of the largest."}, "with_the_guest_on_the_face_of_the_other_material": {"form": "added, 2.1 Å beyond the outermost plane of the face of Ti", "r²SCAN": {"guest_to_neighbours_A": {"Ti": [2.57]}, "largest_move_of_the_host_A": 0.42, "guest_Hirshfeld_moment_muB": 0.2, "change_in_work_function_eV": 0.05, "segregation_energy_eV": -0.98}, "PBEsol": {"guest_Hirshfeld_moment_muB": 0.02}, "RPBE": {"guest_Hirshfeld_moment_muB": 0.07}, "change_in_work_of_separation_eV_per_guest": {"r²SCAN": -0.87, "PBEsol": -0.82, "RPBE": -0.83}, "at_this_coverage": {"r²SCAN": {"J_m2": -0.21, "percent_of_the_clean_work": -6.2}}, "agreement": "The methods agree on the sign. In r²SCAN, PBEsol and RPBE it lowers the work of this parting, which isn't the easiest. They span 0.05 eV, or 6% of the largest."}, "notes_on_the_results": {"doubts": ["In r²SCAN, PBEsol and RPBE, on the faces, the cell without the guest is magnetic, and the guest can change its moments.", "The clean Cu parts more easily within itself, so this isn't where the joint would break, and its own atoms may also gain by staying on the other face."]}}, "structure": {"about": "The lowest form at the interface, relaxed in r²SCAN, in Å, from the guest outwards. The interface is normal to z.", "cell": [[7.585, 4.379, 0.0], [-7.585, 4.379, 0.0], [0.0, 0.0, 23.902]], "atoms": "In 0.00 0.00 0.00; Cu 1.25 -2.20 0.01; Cu -0.07 -1.41 -2.20; Cu -2.61 0.20 -0.11; Cu 1.14 2.36 -0.12; Cu 2.63 0.19 -0.06; Cu -1.49 -2.19 -0.08; Cu 1.23 0.85 -2.21; Cu -1.33 2.31 0.05; Cu -1.33 0.85 -2.20; Ti -0.60 1.00 2.45; Ti 1.96 -0.63 2.25; Ti -0.48 -2.04 2.24; Cu 2.44 -1.34 -2.15; Cu -2.61 -1.34 -2.16; Cu -0.09 3.03 -2.17; Ti 2.03 2.31 2.22; Ti -3.07 -0.62 2.22; Cu 3.64 -2.10 -0.09; Cu -0.02 -4.22 -0.09; Cu 1.21 -3.56 -2.17; Cu -1.34 -3.56 -2.17; Cu -3.87 -2.06 0.00; Cu 3.76 0.85 -2.16; Ti -0.58 3.79 2.23; Ti -3.03 2.37 2.23; Cu 1.19 -0.62 -4.24; Cu -1.34 -0.62 -4.23; Cu -3.88 0.84 -2.17; Cu -0.07 1.57 -4.24; Ti 1.20 0.88 4.50; Ti -1.40 -0.62 4.50; Cu 5.06 -0.01 -0.04; Cu -5.06 0.02 -0.05; Ti 1.14 -2.03 4.51; Cu -0.07 -2.82 -4.24; Ti 4.50 0.93 2.25; Cu 2.47 1.57 -4.24; Cu -2.61 1.58 -4.23; Ti -1.43 2.42 4.56; Cu 4.98 -1.37 -2.14; Cu 2.45 -2.80 -4.22; Cu 3.71 -0.61 -4.20; Cu -2.59 -2.80 -4.23; Cu -5.11 -1.37 -2.17; Cu -3.87 -0.61 -4.23; Ti 3.66 -0.58 4.47; Ti -1.36 -3.48 4.47; Ti -3.86 0.89 4.45; Ti -5.60 0.89 2.26; Cu -0.08 0.12 -6.29; Ti -3.93 -2.00 4.50; Cu 1.18 -2.07 -6.29; Cu 2.45 0.12 -6.28; Cu -1.35 -2.07 -6.29; Cu 1.18 2.31 -6.29; Cu -2.61 0.12 -6.29; Cu -1.35 2.31 -6.29; Ti -0.54 0.89 6.89; Ti 1.99 -0.59 6.90; Ti -0.52 -2.04 6.90; Ti 2.01 2.34 6.89; Cu 6.24 -0.63 -4.23; Ti -3.06 -0.59 6.89; Cu 3.71 -2.06 -6.28; Cu -0.08 -4.27 -6.28; Cu -3.87 -2.07 -6.29; Cu -6.39 -0.62 -4.22; Ti -6.46 -0.62 4.45; Ti -0.53 3.80 6.89; Ti -3.06 2.34 6.90; Cu 4.97 0.12 -6.28; Cu -5.14 0.12 -6.28; Ti 4.52 0.89 6.87; Cu 1.17 0.86 -8.33; Cu -0.09 -1.33 -8.35; Cu -1.35 0.85 -8.35; Cu 2.44 -1.33 -8.35; Cu -2.62 -1.33 -8.35; Cu -0.09 3.05 -8.35; Ti -5.59 0.88 6.87; Cu 1.17 -3.53 -8.35; Cu -1.36 -3.52 -8.33; Cu 3.70 0.85 -8.35; Ti 1.16 0.87 9.11; Cu -3.88 0.86 -8.33; Ti -1.37 -0.59 9.11; Ti 1.16 -2.05 9.13; Ti -1.37 2.33 9.13; Cu 4.96 -1.33 -8.34; Ti 3.69 -0.59 9.11; Ti -1.37 -3.51 9.11; Cu -5.15 -1.33 -8.34; Ti -3.90 0.87 9.11; Ti -3.90 -2.05 9.13; Cu 1.17 -0.57 -10.39; Cu -0.08 1.58 -10.39; Cu -1.36 -0.60 -10.43; Cu -0.11 -2.80 -10.39; Cu 2.41 1.59 -10.39; Cu -2.64 1.59 -10.39; Cu 2.45 -2.79 -10.39; Cu -2.61 -2.79 -10.39; Cu 3.70 -0.60 -10.43; Cu -3.89 -0.57 -10.39; Ti -6.43 -0.59 9.11; Cu -0.10 0.14 11.36; Cu 2.42 0.15 11.36; Cu -1.38 -2.05 11.36; Cu 1.15 2.33 11.36; Cu -2.63 0.15 11.36; Cu 1.16 -2.05 11.56; Cu -1.37 2.33 11.56; Cu 3.68 -2.05 11.36; Cu -0.11 -4.23 11.36; Cu 6.22 -0.58 -10.39; Cu -6.42 -0.60 -10.43; Cu -3.90 -2.05 11.56; Cu 4.96 0.14 11.36; Cu -5.16 0.14 11.36"}, "run_times": ["relaxations with the learned potential PET-MAD, which propose the guest's sites, 3 runs (108 to 120 atoms): 147 to 278 s each on 16 vCPUs (AMD EPYC).", "r²SCAN relaxation, 12 runs (108 to 121 atoms): 95 to 634 s each on 8 vCPUs (AMD EPYC, Intel Xeon).", "r²SCAN single point, with a search for lower electronic states, in the DFT code, 8 runs (108 to 121 atoms): 354 to 1,657 s each on 16 vCPUs (AMD EPYC, AMD EPYC 9755, Intel Xeon).", "PBEsol stresses of the perfect crystal, for its lattice, in the DFT code (1 atoms): 4 s on 16 vCPUs (AMD EPYC).", "PBEsol single point, with a search for lower electronic states, in the DFT code, 2 runs (108 atoms): 319 to 676 s each on 8 vCPUs (AMD EPYC, Intel Xeon).", "RPBE stresses of the perfect crystal, for its lattice, in the DFT code (1 atoms): 5 s on 16 vCPUs (AMD EPYC).", "RPBE single point, with a search for lower electronic states, in the DFT code, 2 runs (108 atoms): 466 to 721 s each on 8 vCPUs (AMD EPYC, Intel Xeon).", "PBEsol single point, with a search for lower electronic states, in the DFT code, 3 runs (120 to 121 atoms): 27 to 67 s each on one H100.", "PBEsol single point, with a search for lower electronic states, in the DFT code, 2 runs (120 atoms): 21 to 31 s each on one H200.", "RPBE single point, with a search for lower electronic states, in the DFT code, 3 runs (120 to 121 atoms): 26 to 75 s each on one H100.", "RPBE single point, with a search for lower electronic states, in the DFT code, 2 runs (120 atoms): 23 to 26 s each on one H200.", "r²SCAN relaxation (120 atoms): 27 s on one H200.", "r²SCAN relaxation, 7 runs (120 to 121 atoms): 23 to 80 s each on one H100.", "r²SCAN single point, with a search for lower electronic states, in the DFT code (120 atoms): 118 s on one H200.", "r²SCAN single point, with a search for lower electronic states, in the DFT code, 2 runs (120 to 121 atoms): 60 to 80 s each on one H100."]}